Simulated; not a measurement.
{"material": "amorphous Ta₆₄Ti₂₆Zr₁₀ oxide", "family": "amorphous high-κ oxides", "design": {"base": "Ta", "second": "Zr", "second_percent": 10, "third": "Ti", "third_percent": 26, "fourth": null, "fourth_percent": 0, "nitrogen": 0}, "nominal_atomic_percent": {"O": 69.88, "Ta": 19.28, "Ti": 7.83, "Zr": 3.01}, "method": "One cell of this glass, which learned potentials quenched from the melt and DFT then relaxed. One cell's values scatter about the glass's. Springs kept the hot anions from pairing. So fast a quench leaves more disorder than a real glass has, and the composition may really crystallise or unmix. VASP then calculated the cells in r²SCAN+rVV10 at one k-point, without spin. A cell counts as relaxed if no force is over 0.15 eV/Å. A learned potential proposes how the ions follow a strain or a field, and directions in which it slides are pinned. That can leave one cell's modulus a fifth too high. The moduli are Voigt's averages, an upper bound. Neighbours are counted within 1.32 times the cation's usual distance to its three nearest anions, and their means are over the cations. The mean bond length averages each kind of bond's median. The formation energy is from the elements' crystals and molecules, whose runs had their own cutoff and k-meshes, with no correction. The electrons' responses are plain r²SCAN's. The spectrum is of independent electrons on a finer mesh, with the empty bands raised by HSE06's shift. Tauc's line is fitted where α is 30,000 to 200,000 per cm, and no gap is given where it ends well below the cells' lowest transitions. The index is at 633 nm, from ε∞ in a finite field, with that spectrum's dispersion.", "check_against_measurements": {"summary": "Against measurements on dense films and bulk glasses of oxides and oxynitrides, this method's mean error, and its root-mean-square error in a change, were: density 1% low and 5% (45 cases); Young's modulus 18% low and 21% (29 cases); index 1% high and 3% (34 cases); dielectric constant κ 3% low and 37% (76 cases); Tauc gap 13% low and 23% (31 cases, and 1 with no value). Over amorphous materials of all sorts, they were 1% high and 2% for 50 bond lengths, and 1% high and 13% for 53 coordination numbers. No formation energy or thermal conductivity was compared.", "properties": {"density": {"bar": "met", "least_change_taken_as_resolved": "12%"}, "Young's modulus": {"bar": "missed, with an error in a change of 21% (23% among films), against a bar of 11% and 64% for predicting no change", "least_change_taken_as_resolved": "26%"}, "refractive index": {"bar": "missed, with an error in a change of 4.1% among films, against a bar of 3.5% and 19% for predicting no change", "least_change_taken_as_resolved": "7%"}, "dielectric constant κ": {"bar": "missed, with an error in a change of 37% (45% among films), against a bar of 15% and 90% for predicting no change", "least_change_taken_as_resolved": "57%"}, "Tauc gap": {"bar": "missed, with an error in a change of 23%, against a bar of 9% and 39% for predicting no change", "least_change_taken_as_resolved": "26%"}, "mean bond length": {"bar": "missed, with an error in a change of 2.7% among films, against a bar of 2% and 22% for predicting no change", "least_change_taken_as_resolved": "4%"}, "mean coordination number": {"bar": "missed, with an error in a change of 13% (15% among films), against a bar of 10% and 69% for predicting no change", "least_change_taken_as_resolved": "17%"}}}, "atoms_in_the_cell": {"O": 72, "Ta": 20, "Ti": 8, "Zr": 3}, "density_g_per_cm3": 7.086, "youngs_modulus_gpa": 130.243, "mean_coordination": 5.839, "mean_bond_length_angstrom": 1.977, "formation_energy_ev_per_atom": -3.162, "static_dielectric_constant": 23.038, "refractive_index": 2.257, "tauc_gap_ev": 4.446, "bulk_modulus_gpa": 98.341, "shear_modulus_gpa": 50.905, "electronic_dielectric_constant": 4.86, "hse06_gap_between_levels_at_gamma_ev": 4.463, "failures": [], "structure_from_the_learned_potential": {"cubic_cell_side_angstrom": 10.855, "positions_angstrom": {"O": [[0.452, 10.325, 0.35], [2.542, 4.869, 5.888], [5.303, 10.387, 10.849], [7.4, 9.573, 8.991], [6.498, 1.996, 0.913], [1.79, 5.101, 9.069], [5.745, 2.85, 6.511], [7.287, 3.943, 8.85], [1.956, 9.444, 8.38], [4.777, 5.042, 3.922], [8.265, 3.081, 2.608], [5.647, 6.437, 9.018], [0.629, 7.881, 10.114], [2.757, 3.086, 10.446], [8.014, 4.521, 0.449], [8.601, 6.652, 9.783], [5.264, 10.31, 5.748], [5.35, 8.586, 2.161], [10.003, 4.944, 8.069], [0.703, 3.535, 6.772], [5.374, 0.35, 3.167], [9.918, 3.093, 10.064], [8.613, 6.83, 1.796], [7.452, 5.623, 4.199], [0.822, 9.432, 3.343], [2.958, 6.857, 7.512], [3.752, 5.949, 0.217], [9.759, 2.765, 4.787], [2.836, 8.731, 1.052], [9.896, 4.88, 2.676], [4.44, 7.934, 5.298], [9.087, 7.924, 4.846], [6.164, 5.66, 1.847], [8.028, 0.696, 3.945], [3.747, 8.189, 9.596], [10.275, 5.472, 5.668], [6.462, 8.004, 0.0], [0.574, 7.216, 1.902], [2.172, 9.604, 5.967], [6.133, 2.927, 3.856], [9.3, 2.164, 7.559], [1.171, 3.402, 3.887], [7.953, 7.001, 7.262], [10.442, 10.545, 8.244], [9.206, 9.594, 2.728], [2.772, 0.186, 10.287], [8.864, 0.731, 10.371], [3.503, 2.719, 4.439], [0.162, 7.638, 7.166], [2.318, 0.893, 2.721], [3.253, 9.416, 3.598], [3.137, 2.186, 7.483], [10.59, 5.328, 10.748], [1.487, 1.173, 5.364], [6.999, 8.95, 3.9], [5.167, 5.533, 6.204], [4.492, 10.64, 8.069], [10.415, 10.166, 5.495], [3.388, 6.627, 2.918], [4.908, 1.932, 9.715], [6.833, 1.171, 8.545], [4.432, 4.338, 8.641], [7.921, 4.378, 6.196], [7.796, 10.216, 6.276], [9.171, 8.8, 0.386], [3.899, 3.648, 1.838], [0.973, 1.99, 9.236], [1.856, 7.116, 4.685], [0.986, 3.288, 1.414], [7.502, 10.644, 1.319], [10.134, 1.326, 2.125], [5.773, 8.486, 7.582]], "Ta": [[5.741, 3.006, 8.378], [2.573, 2.707, 2.775], [8.88, 4.7, 9.59], [9.612, 10.667, 1.1], [0.979, 3.69, 10.332], [6.35, 10.401, 7.528], [5.132, 9.511, 4.056], [0.52, 9.433, 7.014], [10.247, 7.149, 0.476], [6.156, 4.287, 5.247], [8.731, 9.88, 4.655], [3.775, 6.063, 9.188], [7.077, 7.666, 8.925], [8.627, 6.341, 5.65], [3.651, 6.228, 4.963], [6.802, 1.552, 2.795], [7.951, 5.017, 2.216], [1.901, 9.348, 10.383], [10.268, 3.081, 2.985], [2.262, 2.75, 5.934]], "Ti": [[1.871, 10.545, 4.181], [3.075, 1.663, 9.34], [10.039, 1.334, 8.964], [9.675, 3.534, 6.417], [1.891, 7.911, 3.031], [4.409, 5.401, 1.916], [4.74, 8.758, 0.389], [6.692, 0.695, 10.554]], "Zr": [[7.459, 8.543, 1.818], [1.037, 5.706, 7.157], [3.727, 8.934, 7.292]]}}, "structure_relaxed_by_dft": {"cubic_cell_side_angstrom": 10.835, "positions_angstrom": {"O": [[0.436, 10.315, 0.304], [2.553, 4.847, 5.878], [5.28, 10.37, 0.009], [7.37, 9.57, 9.003], [6.504, 2.02, 0.891], [1.792, 5.092, 9.053], [5.731, 2.836, 6.48], [7.256, 3.942, 8.819], [1.958, 9.422, 8.352], [4.764, 5.028, 3.915], [8.284, 3.052, 2.572], [5.635, 6.425, 9.002], [0.618, 7.853, 10.089], [2.752, 3.06, 10.434], [7.994, 4.519, 0.447], [8.595, 6.637, 9.777], [5.2, 10.3, 5.758], [5.326, 8.572, 2.171], [9.99, 4.931, 8.047], [0.712, 3.519, 6.765], [5.355, 0.372, 3.172], [9.897, 3.083, 10.06], [8.593, 6.808, 1.799], [7.445, 5.619, 4.195], [0.809, 9.42, 3.303], [2.958, 6.858, 7.484], [3.738, 5.957, 0.234], [9.762, 2.741, 4.778], [2.811, 8.696, 1.055], [9.871, 4.879, 2.698], [4.447, 7.923, 5.273], [9.075, 7.911, 4.847], [6.16, 5.694, 1.843], [8.026, 0.703, 3.937], [3.73, 8.175, 9.585], [10.277, 5.442, 5.64], [6.435, 7.988, 0.009], [0.565, 7.185, 1.897], [2.158, 9.582, 5.942], [6.157, 2.952, 3.808], [9.284, 2.148, 7.559], [1.201, 3.393, 3.897], [7.943, 6.985, 7.266], [10.418, 10.524, 8.233], [9.18, 9.558, 2.721], [2.777, 0.168, 10.279], [8.833, 0.735, 10.364], [3.531, 2.697, 4.428], [0.132, 7.614, 7.148], [2.312, 0.883, 2.697], [3.231, 9.401, 3.589], [3.176, 2.203, 7.475], [10.572, 5.305, 10.729], [1.499, 1.161, 5.37], [6.979, 8.936, 3.905], [5.165, 5.538, 6.195], [4.47, 10.637, 8.077], [10.403, 10.16, 5.477], [3.377, 6.629, 2.922], [4.9, 1.925, 9.715], [6.824, 1.182, 8.533], [4.419, 4.343, 8.636], [7.922, 4.365, 6.184], [7.768, 10.213, 6.26], [9.136, 8.785, 0.382], [3.92, 3.652, 1.824], [0.976, 1.98, 9.206], [1.841, 7.105, 4.687], [0.987, 3.293, 1.43], [7.471, 10.631, 1.34], [10.142, 1.3, 2.139], [5.769, 8.482, 7.567]], "Ta": [[5.708, 3.0, 8.354], [2.591, 2.698, 2.756], [8.854, 4.683, 9.567], [9.59, 10.64, 1.097], [0.98, 3.679, 10.308], [6.335, 10.395, 7.521], [5.109, 9.503, 4.047], [0.514, 9.41, 7.002], [10.203, 7.126, 0.471], [6.149, 4.276, 5.235], [8.715, 9.86, 4.642], [3.75, 6.067, 9.176], [7.06, 7.652, 8.919], [8.627, 6.32, 5.653], [3.645, 6.22, 4.958], [6.81, 1.543, 2.764], [7.937, 4.989, 2.229], [1.887, 9.314, 10.352], [10.282, 3.072, 2.973], [2.28, 2.75, 5.917]], "Ti": [[1.853, 10.535, 4.159], [3.08, 1.634, 9.323], [10.021, 1.328, 8.966], [9.667, 3.506, 6.404], [1.871, 7.895, 3.02], [4.411, 5.408, 1.923], [4.716, 8.742, 0.404], [6.666, 0.699, 10.528]], "Zr": [[7.439, 8.511, 1.828], [1.025, 5.696, 7.123], [3.727, 8.939, 7.246]]}}, "run_times": ["melt and quench on the learned potential PET-MAD-S 1.6 (with VASP's single points, to correct its pressure), 6 runs (96 to 103 atoms): 3,374 to 7,389 s each on 4 vCPUs (AMD EPYC, Intel Xeon).", "r²SCAN+rVV10 relaxation in VASP, 6 runs (96 to 103 atoms): 501 to 2,192 s each on 16 vCPUs (AMD EPYC, Intel Xeon).", "r²SCAN response to a field in VASP, 4 runs (103 atoms): 1,257 to 1,794 s each on 16 vCPUs (AMD EPYC, Intel Xeon).", "r²SCAN+rVV10 force constants in VASP, 4 runs (103 atoms): 470 to 630 s each on 16 vCPUs (AMD EPYC).", "r²SCAN+rVV10 elastic constants in VASP, 6 runs (96 to 103 atoms): 791 to 2,184 s each on 16 vCPUs (AMD EPYC, Intel Xeon).", "HSE06 levels in VASP, 4 runs (103 atoms): 173 to 358 s each on 16 vCPUs (AMD EPYC, Intel Xeon).", "r²SCAN optical spectrum in VASP, 4 runs (103 atoms): 513 to 672 s each on 16 vCPUs (AMD EPYC, Intel Xeon)."]}